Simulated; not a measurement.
{"formula": "Co2RhAl3", "space_group": "P4/mmm", "property": "orbital make-up of the electronic states", "method": {"name": "r²SCAN, with Löwdin's projections of the states", "program": "our DFT code", "known_error": "In our tests on 61 crystals, our DFT code and VASP agreed within 0.05 eV on a centre and 1 point on a share nine times in ten, but another choice of orbitals often changes a share by 10 to 60% of itself, and typically moves a centre by 0.1 eV, or by 0.3 for an early metal's d and 0.7 for a metal's p."}, "notes": ["Our DFT code projects the states on free atoms' orbitals, made orthogonal by Löwdin's method, and our own script averages over energy, so counts and shares are approximate.", "A shell's centre is the mean energy of the middle 80% of its filled states, over all its element's atoms, and its marks are the means around their 10% and 90% points. Its count includes its share of the bonds, so a formally empty shell has one too.", "Energies are from the Fermi level, and states are counted down to −12 eV, or −17 for Al 3p. A shell may have gaps between its marks, so its centre is a mean and needn't be a level. Weight in a distant band can pull a mark far out, and the centre too.", "Densities of states are of both spins, and are converged to about 5%, except beside narrow peaks and in dips. Those at the Fermi level are averaged over about 0.1 eV, so beside a steep edge they take in its tail.", "The rest of the states lies in shells that aren't named, such as most elements' outer s, or in no orbital, as between the atoms. Most metals' empty p shells aren't projected on, so their neighbours' counts and shares take in part of that weight.", "The remaining notes are on the crystal's structure and ground state.", "r²SCAN puts the magnetic metals Cr, Fe and Co too low in energy beside many of their compounds, so one that has been made can seem unstable, most of all where that element is among its competing phases.", "r²SCAN can give a metal moments that are too large, or that the real one lacks, and can choose the wrong order."], "structure": {"cell": {"a": 2.901, "c": 8.567}, "sites": [["Co", "2g", 0, 0, 0.3388], ["Rh", "1a", 0, 0, 0], ["Al", "1d", 0.5, 0.5, 0.5], ["Al", "2h", 0.5, 0.5, 0.1791]], "relaxed_in": "r²SCAN", "starting_structure": "a calculated one from the Alexandria database"}, "values": {"filled_shells": {"Co 3d": {"electrons_per_atom": 8.1, "centre_eV": -1.91, "lower_mark_eV": -3.9, "upper_mark_eV": -0.9}, "Rh 4d": {"electrons_per_atom": 8.5, "centre_eV": -3.35, "lower_mark_eV": -5.8, "upper_mark_eV": -1.5}, "Al 3p": {"electrons_per_atom": 2.2, "centre_eV": -4.4, "lower_mark_eV": -8.2, "upper_mark_eV": -1.5}}, "states_at_the_fermi_level_per_eV_per_atom": 0.21, "mean_states_per_eV_per_atom_in_ranges_from_the_fermi_level": {"−1.5 to 0 eV": 0.85, "−0.3 to 0 eV": 0.25, "0 to 0.3 eV": 0.2, "0 to 1.5 eV": 0.39}, "shares_at_the_fermi_level_percent": {"Co 3d": 52, "Al 3p": 24, "Rh 4d": 12, "the rest": 12}, "states_at_the_fermi_level_per_eV_per_atom_of_its_element": {"Co 3d": 0.33, "Rh 4d": 0.15, "Al 3p": 0.1}}, "ground_state": {"method": "r²SCAN", "program": "our DFT code", "energy_above_hull_meV_per_atom": 8, "magnetic_order": "antiferromagnetic"}, "notes_on_the_results": {"notes": ["Within 1.5 eV of the Fermi level the density of states, per eV and atom and averaged over about 0.1 eV, is highest (1.96) at the lower end of that range. Within 1.5 eV of the Fermi level it is lowest (0.19) at +0.15 eV."]}, "run_times": {"this_property": ["Our DFT code, r²SCAN single point with density of states (6 atoms, 576 k-points, 4,232-point k-mesh for the density of states, spin-polarised): 32 s on 16 vCPUs (AMD EPYC)."]}}